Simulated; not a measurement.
{"formula": "Li3Mn3Ti2O10", "space_group": "P-1", "property": "magnetic ordering temperature, exchange couplings and magnons", "method": {"name": "r²SCAN+U (U = 1.7 eV on Mn and 1.4 eV on Ti) fit to collinear orders' energies, with a classical Monte Carlo", "program": "The DFT code and UppASD 6.0.2", "known_error": "On oxides and fluorides with a U it was mostly too low, and came within a quarter of the measured ordering temperature for 7 of 9 in our first test but only 1 of 11 in a second, where it gave 0.1 to 2 times the measured one, and it was far too high for a ferromagnetic iodide."}, "notes": ["The couplings are from the energies of collinear orders, with the relaxed crystal held. 25 runs were made, in cells of up to 36 atoms. The k-meshes have 24 to 60 points.", "The Curie–Weiss temperature is much rougher than an ordering temperature, and can have the wrong sign where couplings compete.", "A coupling's neighbours are the number of such pairs that an atom of its first site has, on average.", "With the same couplings, quantum spins S would have mean-field and Curie–Weiss temperatures (S + 1)/S times as large as these classical ones.", "With a U the couplings and magnons may still be too strong. Classical spins order too low, which can hide that in the temperature.", "An element's sites are numbered as they come in the structure.", "The remaining notes are on the crystal's structure and ground state.", "In our tests on oxides, the gap in r²SCAN with a U missed measured ones by 0.5 eV on average, and was about as often too wide as too narrow.", "r²SCAN+U can choose the wrong magnetic order, or give one to a crystal that really has none."], "caution": "Some of these results are doubtful; see the notes after them.", "structure": {"cell": {"a": 4.992, "b": 5.184, "c": 7.685, "alpha": 75.86, "beta": 75.17, "gamma": 81.08}, "sites": [["Li", "1a", 0, 0, 0], ["Li", "2i", 0.4924, 0.7385, 0.097], ["Mn", "1h", 0.5, 0.5, 0.5], ["Mn", "2i", 0.0034, 0.1838, 0.6084], ["Ti", "2i", 0.0297, 0.3815, 0.1839], ["O", "2i", 0.1949, 0.8434, 0.5723], ["O", "2i", 0.2117, 0.6224, 0.9748], ["O", "2i", 0.228, 0.069, 0.1463], ["O", "2i", 0.2385, 0.4998, 0.347], ["O", "2i", 0.2537, 0.3115, 0.7143]], "relaxed_in": "r²SCAN+U (U = 1.7 eV on Mn and 1.4 eV on Ti)", "starting_structure": "a calculated one from the Materials Project"}, "values": {"neel_temperature_K": 56, "mean_field_temperature_K": 166, "curie_weiss_temperature_K": 52, "model_keeps_the_order": true, "magnon_bandwidth_meV": 34, "fastest_magnon_speed_km_per_s": 3.8, "mean_spins_with_what_they_induce_μB": {"Mn1": 4.0, "Mn2": 4.0}, "chief_couplings": [{"pair": "Mn2–Mn2", "distance_Å": 2.83, "neighbours": 1, "spins": "opposed", "J_meV": -22.4}, {"pair": "Mn2–Mn2", "distance_Å": 3.29, "neighbours": 1, "spins": "opposed", "J_meV": -3.6}, {"pair": "Mn2–Mn2", "distance_Å": 4.99, "neighbours": 2, "spins": "opposed", "J_meV": 0.21}, {"pair": "Mn2–Mn2", "distance_Å": 5.18, "neighbours": 2, "spins": "parallel", "J_meV": 0.4}, {"pair": "Mn2–Mn2", "distance_Å": 5.94, "neighbours": 1, "spins": "parallel", "J_meV": -0.39}, {"pair": "Mn1–Mn2", "distance_Å": 2.97, "neighbours": 2, "spins": "opposed", "J_meV": 1.8}, {"pair": "Mn1–Mn2", "distance_Å": 3.01, "neighbours": 2, "spins": "parallel", "J_meV": 7.4}, {"pair": "Mn1–Mn2", "distance_Å": 4.13, "neighbours": 2, "spins": "parallel", "J_meV": 13.8}, {"pair": "Mn1–Mn2", "distance_Å": 4.99, "neighbours": 2, "spins": "opposed", "J_meV": -0.11}, {"pair": "Mn1–Mn1", "distance_Å": 4.99, "neighbours": 2, "spins": "opposed", "J_meV": 1.0}, {"pair": "Mn1–Mn1", "distance_Å": 5.18, "neighbours": 2, "spins": "parallel", "J_meV": -0.5}, {"pair": "Mn1–Mn1", "distance_Å": 6.62, "neighbours": 2, "spins": "opposed", "J_meV": -0.8}]}, "ground_state": {"method": "r²SCAN+U", "program": "dft", "energy_above_hull_meV_per_atom": 55, "magnetic_order": "antiferromagnetic"}, "notes_on_the_results": {"notes": ["They are fitted to E = −Σ J e·e over pairs of unit vectors, so a positive J favours parallel spins. There are 16 couplings, out to 6.9 Å, which take in those of longer bonds. Of the couplings, 4 are too small to tell from none, and taken as none. The fit has no separate term for 3 bonds within that reach, the shortest at 6.02 Å, so their couplings are either missing or taken in by others. The fit misses the energies by 0.10 meV per spin, where those energies span 45 meV per spin.", "All of one atom's couplings add up to: Mn1 +37.5, Mn2 +45.4 meV. In such a sum each counts as positive where it favours this order. In the model, parallel spins lie 15 meV per spin above this order, with the structure held.", "In the model this order is stable against every small turn, so no spiral, canting or other order lies lower.", "In one direction its order has next to no stiffness, since its layers or chains are hardly coupled or since couplings cancel, and a lone layer or chain of such spins never quite orders. So the Monte Carlo's figure is only an estimate: the temperature at which the order spreads across the finite sample that was simulated, or across one of its layers. Whether and where the real crystal orders would depend on its anisotropy and on quantum fluctuations, which are left out.", "The magnons are from linear spin-wave theory without anisotropy. The long waves' speed in the slowest direction couldn't be settled."]}, "run_times": {"this_property": ["r²SCAN+U single point, 25 runs (spin-polarised): from 5 s (18 atoms, 60 k-points) to 33 s (36 atoms, 36 k-points) on 16 vCPUs, summing to 5.7 min.", "UppASD, classical Heisenberg Monte Carlo temperature scan with the model's ground state and spin waves (6 spins and 36 couplings per cell, supercells of some thousands of spins): 48 s on 16 vCPUs (AMD EPYC).", "Together these used 1.7 vCPU-hours."]}}